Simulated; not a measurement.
{"formula": "LaSb5O12", "space_group": "R-3m", "property": "point defect", "of": {"defect": "La vacancy"}, "method": {"name": "r²SCAN supercell at one k-point, searched from several starting structures in PBEsol, corrected for its size, and set against HSE06's band edges", "program": "VASP 6.6.1, with our DFT code for the band edges and the permittivity, and pydefect 0.10.1 for the correction", "known_error": "This sort of defect wasn't checked systematically, but donors' levels deeper than 0.1 eV were 0.4 eV from measured ones on average, and anion vacancies' 0.6 eV, and localised holes were up to 0.8 eV too deep; formation energies were 0.5 eV off for Schottky and Frenkel pairs, nearly all in halides, and a like calculation of neutral oxygen vacancies was 0.8 eV off."}, "notes": ["Charges from +3 to −3 were calculated, in a supercell of 72 atoms whose images lie 10.1 Å apart. There, at one mean-value k-point, away from Γ, VASP relaxed 24 defect structures with PBEsol, and then, with r²SCAN, the best at each charge that the defect held. A relaxation stops, often at its first step in the second functional, once it is predicted to gain under 4 meV more in the first or 8 meV in the second, and that gain is counted. One that runs out of steps may have up to 50 meV left. The size correction (after Kumagai and Oba) uses a static permittivity of 11.0 to 12.7 by axis.", "The remaining notes are on the crystal's structure and ground state.", "The gap in r²SCAN is typically 20 to 30% too narrow, by our tests."], "caution": "Some of these results are doubtful; see the notes after them.", "values": {"host_band_gap_eV": 4.7, "stable_charges": [0, -3], "further_charges_may_be_stable": true, "transition_levels": [{"charges": "0/-3", "above_valence_band_eV": 0.64, "below_conduction_band_eV": 4.06}], "formation_energy_with_fermi_level_at_valence_band_top_eV": {"0": 8.07, "-1": 9.29, "-3": 10.0}, "formation_energy_with_fermi_level_in_mid_gap_eV": 2.95, "growth_for_these_energies": {"favours_the_defect": "most", "chemical_potentials_from_elements_at_0_K_eV": {"La": -8.72}, "in_equilibrium_with": ["solid SbO₂ from the Materials Project", "solid LaSb₃O₉ from the Materials Project"]}, "opposite_growth": {"chemical_potentials_from_elements_at_0_K_eV": {"La": -6.75}, "in_equilibrium_with": ["solid La₃Sb₅O₁₂ from the Materials Project"], "adds_to_formation_energy_eV": 1.97}, "unpaired_electrons": {"0": 1, "-3": 0}}, "structure": {"cell": {"a": 7.306, "c": 16.551}, "sites": [["La", "3a", 0, 0, 0], ["Sb", "6c", 0, 0, 0.3476], ["Sb", "9d", 0.5, 0, 0.5], ["O", "18h", 0.1247, 0.8753, 0.1338], ["O", "18h", 0.1316, 0.8684, 0.7167]], "relaxed_in": "r²SCAN", "starting_structure": "a measured one from the Crystallography Open Database"}, "ground_state": {"method": "r²SCAN", "program": "our DFT code", "energy_above_hull_meV_per_atom": 0, "magnetic_order": "none"}, "notes_on_the_results": {"notes": ["Aligned by the mean electrostatic potential, HSE06's valence-band top lies 0.54 eV below r²SCAN's, and its conduction-band bottom 0.31 eV above r²SCAN's, whose gap is 3.85 eV with the supercell's settings. These values leave out spin–orbit coupling, which hardly changes the ground state's gap. Unless it is said below, a deep level stays put while those edges move, so its depth changes by that edge's shift.", "The level (0/−3) is where those two charges cross, but the charge −2 may be stable between them, since its hole might trap itself in so polar a crystal, and no distortion that would trap it was calculated. Whatever that state's energy, the charges −1 and −3 cross 0.36 eV above the valence-band top and 4.34 eV below the conduction-band bottom. It isn't known whether the defect can turn positive, since no starting structure put a second hole into the first one's distortion.", "At a charge of −1, its 12 nearest O (at first 2.68 to 2.72 Å away) move by up to 0.5 Å outwards and 0.4 Å inwards. At a charge of −3, its 12 nearest O (at first 2.68 to 2.72 Å away) move about 0.15 Å outwards. At a charge of 0 the defect has the localised hole. 80% of its orbital is on one O. The O's 2 bonds to Sb, of 1.94 Å, lengthen by 0.11 Å. Farther out, two O at 4.64 to 5.28 Å move most, by 0.42 to 0.50 Å.", "Not every starting structure settled in the search for a distortion that traps a hole at a charge of −1, so a lower state at a charge of 0 may have been missed.", "These further numbers aren't settled. The distortion that traps the hole costs 1.03 eV, so that its light would peak at 2.46 eV. At a charge of 0 the search for a trapped hole found one that is bound by 1.61 eV, but its level reached the gap's other edge, where this method can't follow it. The distortion that traps the hole costs 1.26 eV, so that its light would peak at 1.83 eV. With a calculated band mass of 1.7 free-electron masses, a hydrogen-like model would bind the hole at a charge of −2 by roughly 1.5 eV, though it doesn't hold for so tight an orbit.", "Two or more of the vacancy's holes can bond the anions around it in many ways, and the search began from few of those. In our tests on cations' vacancies a wider one lowered some states by over 1 eV, and changed the stable charges of 25 of 38, mostly by adding a positive one low in the gap. So at the charges that hold that many holes the energy may be too high, and a stable charge or a level may be missing or wrong. By this method a hole also traps itself in the perfect crystal, by 0.42 eV, so no more than the rest of its depth binds it to the defect.", "O₂ is taken as no richer than at 1000 K and 1 bar, and all else is at 0 K. With the Fermi level less than 1.37 eV below the conduction-band bottom its energy is below zero, so it would form until it had pushed the Fermi level back.", "The size correction reaches 2.6 eV, so the energy at a charge of −3 is less sure. HSE06 often makes so wide a gap too narrow, by a few tenths of an eV or, in the widest, by over 2 eV, so levels may lie further from one edge or both than is given, and one just inside the true gap may be missed. The edges' error also passes into the formation energies of charged states, and of those with a shallow or localised carrier."]}, "run_times": {"this_property": ["Our DFT code, r²SCAN single point (18 atoms, 50 k-points): 13 s on 4 vCPUs (Intel Xeon).", "Our DFT code, HSE06 single point with band energies (18 atoms, 3×3×3 k-mesh, bands at 5 k-points): 63 s on 16 vCPUs (AMD EPYC).", "Our DFT code, r²SCAN single point with band energies (18 atoms, 80 k-points, bands at 4 k-points): 18 s on 4 vCPUs (Intel Xeon).", "Our DFT code, r²SCAN DFPT Γ-point phonons, permittivity and Born charges with their ground state (18 atoms, 50 k-points, further k-points of its own for the field's response): 37 s on 16 vCPUs (AMD EPYC).", "pydefect, finite-size charge corrections, 39 runs: 2 to 5 s each on 4 vCPUs (AMD EPYC), summing to 1.7 min.", "Its runs, timed or not, include those on the perfect crystal, and any on an element, but not those behind its hull of competing phases."]}}